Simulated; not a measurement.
{"formula": "WMoTeSe3", "space_group": "P3m1", "property": "spin–orbit splittings at the band edges", "method": {"name": "r²SCAN with spin–orbit coupling", "program": "dft", "known_error": "In our tests on 11 semiconductors with no atom heavier than tellurium, r²SCAN's split-off energies were typically 5% under the measured ones (in Carrier and Wei, arXiv:cond-mat/0403409), while its gaps are usually too narrow, and its spin splittings have had only one test against measurement (Sakano et al., arXiv:1205.3005)."}, "notes": ["The bands, and so the gap, were made self-consistent with spin–orbit coupling, with no atom moved.", "Coordinates of k are in the reciprocal axes of the conventional cell.", "The remaining notes are on the crystal's structure and ground state.", "Without spin–orbit coupling, a narrow gap in r²SCAN+rVV10 of a compound of Sb, Te, Hg or Tl can be too wide as well as too narrow."], "structure": {"cell": {"a": 3.356, "c": 26.832}, "sites": [["W", "1a", 0, 0, 0], ["W", "1b", "1/3", "2/3", 0.2432], ["Mo", "1a", 0, 0, 0.4859], ["Mo", "1b", "1/3", "2/3", 0.7425], ["Te", "1a", 0, 0, 0.6729], ["Te", "1a", 0, 0, 0.8121], ["Se", "1a", 0, 0, 0.1819], ["Se", "1a", 0, 0, 0.3045], ["Se", "1b", "1/3", "2/3", 0.0613], ["Se", "1b", "1/3", "2/3", 0.4248], ["Se", "1b", "1/3", "2/3", 0.5471], ["Se", "1b", "1/3", "2/3", 0.9386]], "relaxed_in": "r²SCAN+rVV10", "starting_structure": "a calculated one from the Alexandria database"}, "values": {"r²SCAN_gap_without_the_coupling_eV": 0.63, "r²SCAN_gap_with_the_coupling_eV": 0.6, "valence_top_at": "near k = (0.49, 0.02, 0)", "conduction_bottom_at": "K", "valence_spin_splitting_meV": 61, "valence_spin_splitting_coefficient_α_eV_Å": 0.8, "conduction_spin_splitting_meV": 20}, "ground_state": {"method": "r²SCAN+rVV10", "program": "dft", "energy_above_hull_meV_per_atom": 26, "magnetic_order": "none"}, "notes_on_the_results": {"notes": ["Without the coupling, the conduction edge at K has three levels within 271 meV. With it, the second pair of levels there lies 237 meV higher than the first, and the third 266 meV higher. The closest fit to one threefold level has a split-off energy of 33 meV. That doesn't count as a value, since the fit misses one of the levels by 12 meV.", "Without the coupling, the valence edge isn't a threefold level that lies clear of the other bands, so it gets no split-off energy.", "Spins at the valence edge: the band's two branches lie 61 meV apart. The edge lies 0.040 Å⁻¹ from M, where time reversal makes them meet, and 13 meV higher than the band there. Near M they part by 2αk, with a linear coefficient α of 0.80 eV Å along [0 1 0] and next to nothing across it. The spins keep mostly to one axis, along [0 0 1]. Their component along it makes up 100% of their squared length, with each direction of k weighted by its splitting squared. Rashba's pattern makes up 50% of the spins' squared length, with the same weights.", "Spins at the conduction edge: the band's two branches lie 20 meV apart, with their spins along [0 0 1]. The edge is a valley away from the k-points at which time reversal makes them meet, so it has no linear coefficient."]}, "run_times": {"this_property": ["r²SCAN single point, 2 runs (12 atoms): 9 s (49 k-points) and 25 s (225 k-points) on 4 vCPUs (AMD EPYC).", "r²SCAN single point with band energies (12 atoms, 144 k-points, bands at 66 k-points): 18 s on 16 vCPUs (AMD EPYC).", "r²SCAN single point with band energies (12 atoms, 144 k-points, bands at 19 k-points): 22 s on 4 vCPUs (AMD EPYC).", "r²SCAN+SOC single point with band energies (12 atoms, 64 k-points, with a search for the band edges over many further k-points): 43 s on 16 vCPUs (AMD EPYC).", "Together these used 20 vCPU-minutes."]}}